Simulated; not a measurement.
{"formula": "Rh2Se2BrCl", "space_group": "Cm", "property": "band gap", "method": {"name": "HSE06, without phonons or spin–orbit coupling, but for the values that name the coupling", "program": "dft", "known_error": "In our tests on 13 compounds of Ru, Rh or Os without moments, to which it gave under 2.3 eV, HSE06's gap was always wider than the measured one, by 0.35 eV on average."}, "notes": ["Coordinates of k are in the reciprocal axes of the conventional cell."], "values": {"band_gap_eV": 1.8, "gap_type": "direct", "valence_top_at": "zone-boundary point k = (1, 0, −0.5)", "conduction_bottom_at": "zone-boundary point k = (1, 0, −0.5)", "least_direct_gap_eV": 1.8, "band_gap_with_spin_orbit_eV": 1.78}, "structure": {"cell": {"a": 12.878, "b": 3.528, "c": 6.447, "beta": 117.49}, "sites": [["Rh", "2a", 0, 0, 0], ["Rh", "2a", 0.4966, 0, 0.4821], ["Se", "2a", 0.607, 0, 0.2663], ["Se", "2a", 0.8874, 0, 0.2153], ["Br", "2a", 0.1298, 0, 0.7895], ["Cl", "2a", 0.3807, 0, 0.7048]], "relaxed_in": "r²SCAN+rVV10", "starting_structure": "a calculated one from the Open Quantum Materials Database"}, "ground_state": {"method": "r²SCAN+rVV10", "program": "dft", "energy_above_hull_meV_per_atom": 10, "band_gap_eV": 0.95, "magnetic_order": "none"}, "notes_on_the_results": {"notes": ["The gap with spin–orbit coupling is HSE06's, less the 0.02 eV that the coupling takes from the gap in r²SCAN on this structure."]}, "run_times": {"this_property": ["HSE06 single point with band energies (6 atoms, 135 k-points, bands at 8 k-points): 15 s on 16 vCPUs (AMD EPYC).", "r²SCAN single point, 2 runs (6 atoms): 7 s (80 k-points) and 14 s (288 k-points) on 4 vCPUs (AMD EPYC).", "r²SCAN single point with band energies, 2 runs (6 atoms, 80 k-points): 8 s (bands at 28 k-points) and 18 s (bands at 143 k-points) on 4 vCPUs (AMD EPYC).", "r²SCAN+SOC single point with band energies (6 atoms, 80 k-points, with a search for the band edges over many further k-points): 15 s on 16 vCPUs (AMD EPYC).", "Together these used 11 vCPU-minutes.", "Of these, the runs added for a study of the band edges with spin–orbit coupling (methods run: r²SCAN, r²SCAN+SOC) used 7.1 vCPU-minutes.", "A calculation may also rest on runs that weren't added for it."]}}